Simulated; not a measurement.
{"formula": "Rb2Cd2USe4", "space_group": "C2/m", "property": "band gap", "method": {"name": "HSE06, without phonons or spin–orbit coupling", "program": "dft", "known_error": "In our tests HSE06 left no gap in two magnets that are measured to have one of about 1 eV or more."}, "notes": ["The calculation keeps the crystal's symmetry, so it could miss a gap that needs orbitals or charges to order, or atoms to pair.", "The remaining notes are on the crystal's structure and ground state.", "A partly filled 5f shell has several states in r²SCAN, and a calculation can end in one that is up to 0.1 eV per atom above the lowest, with another gap and another ranking of the magnetic orders.", "The ground state's moments on uranium are the spins alone, without the orbital moments that spin–orbit coupling brings. The real moments on uranium, and their order, may be quite different, or they may vanish.", "DFT can miss strong correlation in the 5f bands of uranium, so the real states at the Fermi level may be quite different.", "r²SCAN+rVV10 can give a metal moments that are too large, or that the real one lacks, and can choose the wrong order."], "caution": "Some of these results are doubtful; see the notes after them.", "values": {"band_gap_eV": 0.0}, "structure": {"cell": {"a": 17.29, "b": 4.059, "c": 8.589, "beta": 116.62}, "sites": [["Rb", "4i", 0.1264, 0, 0.5682], ["Cd", "4i", 0.3064, 0, 0.9755], ["U", "2a", 0, 0, 0], ["Se", "4i", 0.1754, 0, 0.2309], ["Se", "4i", 0.4753, 0, 0.2177]], "relaxed_in": "r²SCAN+rVV10", "starting_structure": "a calculated one from the Alexandria database"}, "ground_state": {"method": "r²SCAN+rVV10", "program": "dft", "energy_above_hull_meV_per_atom": 79, "band_gap_eV": 0.0, "band_gap_with_spin_orbit_eV": 0.0, "magnetic_order": "ferromagnetic", "kind_of_order_is_decided_in_this_method": false}, "notes_on_the_results": {"notes": ["The valence and conduction bands overlap, by at least 0.12 eV.", "Neither spin has a gap at the Fermi level in HSE06.", "HSE06's state is the lower of two that were found with the d or f orbitals filled differently, by 2 meV per atom.", "The remaining notes are on the crystal's structure and ground state.", "The magnetic order is undecided, since the states that were compared may fill their orbitals differently.", "The ground state's bands, in r²SCAN+rVV10, touch or overlap only slightly, and that functional can close a real gap."]}, "run_times": {"this_property": ["HSE06 single point with band energies (9 atoms, 80 k-points, bands at 6 k-points, spin-polarised): 19 min on 16 vCPUs (Intel Xeon).", "HSE06 single point with band energies (9 atoms, 80 k-points, bands at 6 k-points, spin-polarised): 44 min on 32 vCPUs (Intel Xeon).", "PBEsol+U single point, 3 runs (9 atoms, 15 k-points, spin-polarised): 7 to 65 s each on 4 vCPUs (AMD EPYC), summing to 80 s.", "PBEsol+U search for the lowest filling of the orbitals (9 atoms, 15 k-points, spin-polarised, light settings): 2.2 min on 4 vCPUs (AMD EPYC).", "Together these used 29 vCPU-hours."]}}